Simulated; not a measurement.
{"formula": "NaIn2VCl6", "space_group": "Pnnm", "property": "magnetic ground state among collinear orders", "method": {"name": "r²SCAN+U+rVV10 (U = 1 eV on V)", "program": "dft", "known_error": "On oxides and halides with a U in our tests, it told rightly whether a magnet has a net moment or is an antiferromagnet in 158 of 184, missed measured ordered moments by 0.3 μB on average, and gave an order to 10 of 11 that really have none. Its competing phases and elements may have used any of our builds. Put on one zero, their energies agreed within 0.13 meV per atom in nine of ten, but about one magnetic run in fifty ended in another state."}, "notes": ["The moments are spins alone, and a site's is that within a sphere whose radius is about 0.4 of its atom's shortest bond.", "In our tests on five chlorides and bromides, the gap in r²SCAN with a U was up to 1.5 eV too narrow.", "With a U, an order of the d orbitals can distort a crystal far more than it really does."], "caution": "Some of these results are doubtful; see the notes after them.", "values": {"magnetic_order": "antiferromagnetic", "kind_of_order_is_decided_in_this_method": true, "net_moment_μB_per_formula_unit": 0.0, "site_moments_μB": {"V": [1.74, -1.74]}, "list_of_orders": [{"order": "the ground state's order (spins opposed in all of the V–V pairs at 7.01 Å, half at 7.12 Å and all at 7.23 Å)", "energy_meV_per_magnetic_atom": -0.8}, {"order": "spins opposed in all of the V–V pairs at 7.01 Å, half at 7.12 Å and none at 7.23 Å", "energy_meV_per_magnetic_atom": -0.6}, {"order": "spins opposed in none of the V–V pairs at 7.01 Å, half at 7.12 Å and all at 7.23 Å", "energy_meV_per_magnetic_atom": -0.1}, {"order": "parallel spins", "energy_meV_per_magnetic_atom": 0}]}, "structure": {"cell": {"a": 7.014, "b": 10.058, "c": 7.226}, "sites": [["Na", "2a", 0, 0, 0], ["In", "4g", 0.4662, 0.2774, 0], ["V", "2c", 0, 0.5, 0], ["Cl", "4g", 0.0068, 0.2642, 0], ["Cl", "8h", 0.2422, 0.5013, 0.2302]], "relaxed_in": "r²SCAN+U+rVV10 (U = 1 eV on V)", "starting_structure": "a calculated one from the Alexandria database"}, "ground_state": {"method": "r²SCAN+U+rVV10", "program": "dft", "energy_above_hull_meV_per_atom": 86}, "notes_on_the_results": {"notes": ["By their coarse meshes of k-points, the list's energies can be several meV off.", "The crystal's relaxation began in space group Pmmn with 20 atoms in the primitive cell, and didn't keep that symmetry.", "Spins are opposed in all of the V–V pairs at 7.01 Å and in half at 7.12 Å. The spins form alternating (101) layers, 5.0 Å apart. With its spins parallel, the net moment is 2.00 μB per formula unit, which counts the spin outside the spheres too. The spins lie 7.0 Å or more apart and hardly couple, so they would be paramagnetic at all but the lowest temperatures.", "This is the lowest state found from seven collinear starts. The list's distances and energies, per V, are from rougher runs with fewer k-points, on the structure relaxed from parallel spins. With the full k-points, and relaxed only where that promised a gain, this state lies 0.8 meV per V below parallel spins. Relaxing this order promised next to no gain, so its structure is the one to which the parallel start relaxed. The list leaves out further states, from +0.1 up.", "The electrons with a U may settle in several states, and this is the lowest that a search found in this cell. The orbitals with a U have less symmetry than the starting structure, and the atoms were free to follow."]}}